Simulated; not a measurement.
{"formula": "K2NpSe3", "space_group": "C2/m", "property": "electric field gradients and quadrupole couplings", "method": {"name": "r²SCAN+rVV10", "program": "dft", "known_error": "In our tests on 74 crystals, none a known magnet or with a U, 83 quadrupole couplings lay typically 10% from the measured ones, but small ones can be far off, and in four salts with nearly degenerate d orbitals Fe's Mössbauer splittings were mostly 1.6 to 3 times too large."}, "notes": ["The gradients are for atoms at rest. Vzz is the tensor's principal value of largest size. A coupling is the size of eQVzz/h, for the isotope's tabulated quadrupole moment Q (Stone, IAEA, INDC(NDS)-0833, 2021). A site's number counts its element's sites in the structure's order.", "Spin–orbit coupling is left out, which can move the gradients at and beside Np. In our tests it moved some heavy elements' by next to nothing, and Bi's in Bi₂Se₃ by over half.", "The gradients are those of the magnetic state, whose order, uneven filling of the orbitals or slight distortion can give a site a gradient or an asymmetry that the structure's symmetry forbids. Where it makes a site's atoms differ, the largest is given. An NQR line leaves out the hyperfine field of that order, which would split it.", "The remaining notes are on the crystal's structure and ground state.", "A partly filled 5f shell has several states in r²SCAN, and a calculation can end in one that is up to 0.1 eV per atom above the lowest, with another gap and another ranking of the magnetic orders.", "The ground state's moments on neptunium are the spins alone, without the orbital moments that spin–orbit coupling brings. The real moments on neptunium, and their order, may be quite different, or they may vanish.", "r²SCAN puts the filled 5f levels of neptunium too high and the empty ones too low, so the real gap may be much wider than r²SCAN's.", "With spin–orbit coupling a gap in r²SCAN+rVV10 is usually too narrow, so it needn't be nearer the real one than the gap without.", "r²SCAN+rVV10 can choose the wrong magnetic order, or give one to a crystal that really has none."], "caution": "Some of these results are doubtful; see the notes after them.", "structure": {"cell": {"a": 7.469, "b": 12.922, "c": 7.967, "beta": 108.38}, "sites": [["K", "2a", 0, 0, 0], ["K", "2d", 0, 0.5, 0.5], ["K", "4g", 0, 0.3456, 0], ["Np", "4h", 0, 0.1678, 0.5], ["Se", "4i", 0.2014, 0, 0.7093], ["Se", "8j", 0.2423, 0.1854, 0.2867]], "relaxed_in": "r²SCAN+rVV10", "starting_structure": "a calculated one from the Alexandria database"}, "values": {"sites": {"K1": {"Vzz_1e21_V_per_m2": -2.59, "asymmetry": 0.22, "Vzz_axis": "at 13° to its shortest bond (to Se)", "isotope": "39K", "quadrupole_coupling_size_MHz": 3.78, "highest_NQR_line_MHz": 1.9}, "K2": {"Vzz_1e21_V_per_m2": 1.26, "asymmetry": 0.14, "Vzz_axis": "at 62° to its shortest bond (to Se)", "isotope": "39K", "quadrupole_coupling_size_MHz": 1.84, "highest_NQR_line_MHz": 0.921}, "K3": {"Vzz_1e21_V_per_m2": -1.7, "asymmetry": 0.53, "Vzz_axis": "at 41° to its shortest bond (to Se)", "isotope": "39K", "quadrupole_coupling_size_MHz": 2.48, "highest_NQR_line_MHz": 1.3}, "Np": {"Vzz_1e21_V_per_m2": null}, "Se1": {"Vzz_1e21_V_per_m2": -4.26, "asymmetry": 0.41}, "Se2": {"Vzz_1e21_V_per_m2": -3.86, "asymmetry": 0.38}}}, "ground_state": {"method": "r²SCAN+rVV10", "program": "dft", "energy_above_hull_meV_per_atom": 0, "magnetic_order": "antiferromagnetic"}, "notes_on_the_results": {"notes": ["In 10²¹ V/m², Vzz comes out as −1.34 (asymmetry 0.90) at Np. That isn't given as a value, since the f shell may be partly filled, and this calculation can't be relied on for which of its orbitals are filled.", "Where the asymmetry is near 1, Vzz's sign and axis say little.", "The remaining notes are on the crystal's structure and ground state.", "In rougher runs, whose k-points may differ, another magnetic order lies only 0.3 meV per Np below the one that is given, and has a gap in r²SCAN+rVV10 that is about 0.3 eV narrower. Relaxing the crystal in its magnetic order failed or led to another order, so its structure is not its own minimum."]}, "run_times": {"this_property": ["r²SCAN+rVV10 single point with electric field gradients, 3 runs (12 atoms, 5×5×5 k-mesh, spin-polarised): 91 s to 2.2 min each on 16 vCPUs, summing to 5.6 min."]}}